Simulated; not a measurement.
{"formula": "TaCl4", "space_group": "Immm", "property": "relaxed structure and ground state", "method": {"name": "RPBE", "program": "dft", "in_general": "The crystal is relaxed with density functional theory in a plane-wave PAW code, using RPBE, a GGA functional, with spin. DFT starts from a learned potential's guess (PET-MAD or PET-OMat) where that lies near the starting structure, and from the starting structure too where the guess goes far. A few collinear magnetic orders are tried wherever a moment survives, and the relaxation keeps the starting symmetry unless such an order lowers it. All this is at 0 K, for perfectly ordered crystals, without zero-point energy, spin–orbit coupling, a Hubbard U or long-range dispersion forces."}, "caution": "Some of these results are doubtful; see the notes after them.", "values": {"volume_Å3_per_atom": 36.13, "density_g_per_cm3": 2.97, "formation_energy_eV_per_atom": -1.297, "band_gap_eV": 1.3, "least_direct_gap_eV": 1.3, "magnetic_order": "none"}, "structure": {"cell": {"a": 6.934, "b": 9.192, "c": 11.336}, "sites": [["Ta", "4e", 0.2184, 0, 0], ["Cl", "4i", 0, 0, 0.1707], ["Cl", "4j", 0.5, 0, 0.1474], ["Cl", "8n", 0.2433, 0.2521, 0]], "relaxed_in": "RPBE", "starting_structure": "a measured one from the Crystallography Open Database", "before_relaxation": {"space_group": "C2/m", "cell": {"a": 11.898, "b": 6.775, "c": 8.145, "beta": 131.53}, "sites": [["Ta", "4g", 0, 0.2203, 0], ["Cl", "4i", 0.2129, 0, 0.1855], ["Cl", "4i", 0.3129, 0, 0.8363], ["Cl", "8j", 0.023, 0.2438, 0.3017]]}}, "measured": ["The calculation began from the structure of COD 8103875 (Zeitschrift für Kristallographie 211, 818, 1996)."], "notes_on_the_results": {"notes": ["Relaxed TaCl₄: space group Immm, 10 atoms in the primitive cell, 36.13 Å³ per atom, 2.97 g/cm³", "The crystal began in space group C2/m with 10 atoms in the primitive cell, and ended within 0.03 Å of this higher symmetry.", "Neighbours: Ta has 6 Cl (2 at 2.32, 2 at 2.46 and 2 at 2.57 Å) and 1 Ta at 3.03 Å [TaCl₆ octahedron, uneven bonds, angles 81 to 104°]. Cl1 has 2 Ta at 2.46 Å (76° apart). Cl2 has 2 Ta at 2.57 Å (99° apart). Cl3 has 1 Ta at 2.32 Å.", "The strongest bonds, judged by their lengths, form chains, and the shortest contact between those is Cl–Cl at 4.56 Å.", "DFT ends in this structure from a learned potential's guess, which lay near the starting structure.", "Formation energy: −1.297 eV per atom, from bcc Ta (space group Im-3m) and Cl₂ molecules.", "Magnetism: no moments survive from a start with parallel spins.", "Band gap (RPBE): 1.30 eV, direct, at a point near k = (0, 0.23, 0.01). The valence bands are as high at the zone-boundary point k = (0, 0.5, 0.5), to within 0.01 eV. Here k is in the reciprocal axes of the conventional cell."], "on_the_method": {"caveats": ["Its layers, chains or molecules are all but unbound in this functional, so its volume probably depends on where the relaxation stopped."]}}, "run_times": {"this_calculation": ["RPBE single point (10 atoms, 45 k-points, spin-polarised): 9 s on 4 vCPUs (Intel Xeon).", "RPBE relaxation, 2 runs (10 atoms): 6 s (30 k-points, 2 steps) and 25 s (45 k-points, 14 steps) on 4 vCPUs (Intel Xeon).", "RPBE relaxation (10 atoms, 135 k-points, 2 steps): 8 s on 16 vCPUs (AMD EPYC).", "RPBE single point with band energies, 2 runs (10 atoms, 30 k-points): 7 s (bands at 41 k-points) and 10 s (bands at 62 k-points) on 4 vCPUs (Intel Xeon).", "Together these used 5.9 vCPU-minutes."]}}